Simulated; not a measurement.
{"formula": "NaGaO2", "space_group": "Pna2_1", "property": "spin–orbit splittings at the band edges", "method": {"name": "r²SCAN with spin–orbit coupling", "program": "dft", "known_error": "In our tests on 11 semiconductors with no atom heavier than tellurium, r²SCAN's split-off energies were typically 5% under the measured ones (in Carrier and Wei, arXiv:cond-mat/0403409), while its gaps are usually too narrow, and its spin splittings have had only one test against measurement (Sakano et al., arXiv:1205.3005)."}, "notes": ["The bands, and so the gap, were made self-consistent with spin–orbit coupling, with no atom moved.", "The remaining notes are on the crystal's structure and ground state.", "The gap in r²SCAN is typically 20 to 30% too narrow, by our tests."], "structure": {"cell": {"a": 5.516, "b": 7.189, "c": 5.284}, "sites": [["Na", "4a", 0.0673, 0.1225, 0], ["Ga", "4a", 0.0639, 0.6262, 0.0159], ["O", "4a", 0.0398, 0.5888, 0.3617], ["O", "4a", 0.1124, 0.1632, 0.4353]], "relaxed_in": "r²SCAN", "starting_structure": "a measured one from the Crystallography Open Database"}, "values": {"r²SCAN_gap_without_the_coupling_eV": 3.56, "r²SCAN_gap_with_the_coupling_eV": 3.56, "valence_top_at": "Γ", "conduction_bottom_at": "Γ", "valence_spin_splitting_meV": 0, "valence_spin_splitting_coefficient_α_eV_Å": "under 0.05", "conduction_spin_splitting_meV": 0, "conduction_spin_splitting_coefficient_α_eV_Å": "under 0.05"}, "ground_state": {"method": "r²SCAN", "program": "dft", "energy_above_hull_meV_per_atom": 0, "magnetic_order": "none"}, "notes_on_the_results": {"notes": ["Without the coupling, neither edge is a threefold level that lies clear of the other bands, so no split-off energy is given.", "Spins at the valence edge: the band's two branches lie within 1 meV of each other. Near Γ they have no splitting that is linear in k, or one with a coefficient under 0.05 eV Å. The fit gives about 0.015, which is too small to be resolved here.", "Spins at the conduction edge: the band's two branches lie within 1 meV of each other. Near Γ they have no splitting that is linear in k, or one with a coefficient under 0.05 eV Å."]}, "run_times": {"this_property": ["r²SCAN+SOC single point with band energies (16 atoms, 48 k-points, with a search for the band edges over many further k-points): 36 s on 16 vCPUs (AMD EPYC)."]}}